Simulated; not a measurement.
{"formula": "Sr2AsN2", "space_group": "C2/m", "property": "magnetic ground state among collinear orders", "method": {"name": "r²SCAN", "program": "dft", "known_error": "On insulators without a U in our tests, it told rightly whether a magnet has a net moment or is an antiferromagnet in 124 of 135, missed measured ordered moments by 0.4 μB on average, and gave an order to 9 of 22 that really have none. Its competing phases and elements may have used any of our builds. Put on one zero, their energies agreed within 0.13 meV per atom in nine of ten, but about one magnetic run in fifty ended in another state."}, "notes": ["The moments are spins alone, and a site's is that within a sphere whose radius is about 0.4 of its atom's shortest bond."], "caution": "Some of these results are doubtful; see the notes after them.", "structure": {"cell": {"a": 8.096, "b": 4.513, "c": 6.971, "beta": 114.45}, "sites": [["Sr", "4i", 0.2434, 0, 0.7512], ["As", "2a", 0, 0, 0], ["N", "4i", 0.4361, 0, 0.5208]], "relaxed_in": "r²SCAN", "starting_structure": "a calculated one from the Alexandria database"}, "values": {"magnetic_order": "antiferromagnetic", "kind_of_order_is_decided_in_this_method": true, "net_moment_μB_per_formula_unit": 0.0, "site_moments_μB": {"N": [0.13, -0.13]}, "list_of_orders": [{"order": "the ground state's order", "energy_meV_per_magnetic_atom": -23}, {"order": "parallel spins", "energy_meV_per_magnetic_atom": 0}, {"order": "no moments", "energy_meV_per_magnetic_atom": 33}]}, "ground_state": {"method": "r²SCAN", "program": "dft", "energy_above_hull_meV_per_atom": 84}, "notes_on_the_results": {"notes": ["By their coarse meshes of k-points, the list's energies can be several meV off.", "Spins are parallel out to 1.18 Å, and opposed in all of the N–N pairs at 3.68 Å and in none at 4.51 Å.", "This is the lowest state found from seven collinear starts. The list's distances and energies, per N, are from rougher runs with fewer k-points, on the structure relaxed from parallel spins. With the two compared states relaxed and with the full k-points, this state lies 23 meV per N below parallel spins. The list leaves out further states, from −14.2 up.", "In r²SCAN, a gap as narrow as this crystal's is often half the real one, or less."]}}